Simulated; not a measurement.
{"formula": "CsMgPuS3", "space_group": "Cmcm", "property": "band gap", "method": {"name": "HSE06, without phonons or spin–orbit coupling", "program": "dft", "known_error": "We have no test on such magnets, and in our tests on four magnetic dioxides of actinides HSE06 missed the measured gap by 0.3 eV on average."}, "notes": ["Whether the gap is direct is judged in the zone of the magnetic cell, which is twice as large as the crystal's primitive cell and folds its bands.", "Spin–orbit coupling, which is left out, splits a partly filled f shell, and may change this gap markedly.", "The remaining notes are on the crystal's structure and ground state.", "A partly filled 5f shell has several states in r²SCAN, and a calculation can end in one that is up to 0.1 eV per atom above the lowest, with another gap and another ranking of the magnetic orders.", "r²SCAN puts the filled 5f levels of plutonium too high and the empty ones too low, so the real gap may be much wider than r²SCAN's.", "r²SCAN+rVV10 can choose the wrong magnetic order, or give one to a crystal that really has none."], "caution": "The crystal's structure or ground state is in some doubt; see the notes after the results.", "values": {"band_gap_eV": 3.14, "gap_type": "indirect, but nearly direct", "least_direct_gap_eV": 3.16, "band_gap_with_spin_orbit_eV": null}, "structure": {"cell": {"a": 4.206, "b": 15.122, "c": 10.95}, "sites": [["Cs", "4c", 0, 0.2618, 0.25], ["Mg", "4c", 0, 0.5384, 0.25], ["Pu", "4a", 0, 0, 0], ["S", "4c", 0, 0.951, 0.25], ["S", "8f", 0, 0.3841, 0.5583]], "relaxed_in": "r²SCAN+rVV10", "starting_structure": "a calculated one from the Alexandria database"}, "ground_state": {"method": "r²SCAN+rVV10", "program": "dft", "energy_above_hull_meV_per_atom": 41, "band_gap_eV": 1.08, "band_gap_with_spin_orbit_eV": 0.77, "magnetic_order": "antiferromagnetic"}, "notes_on_the_results": {"notes": ["HSE06 with spin–orbit coupling isn't set up here for magnets. The change that the coupling makes in r²SCAN+rVV10 would leave a gap of 2.83 eV, but what it does to this partly filled shell there needn't hold in HSE06.", "The remaining notes are on the crystal's structure and ground state.", "The ground state's moments on plutonium are the spins alone, without the orbital moments that spin–orbit coupling brings. The real moments on plutonium, and their order, may be quite different, or they may vanish."]}, "run_times": {"this_property": ["HSE06 single point with band energies, 2 runs (24 atoms, 12 k-points, bands at 8 k-points, spin-polarised): 9.2 to 9.5 min each on 32 vCPUs (Intel Xeon).", "PBEsol+U single point, 2 runs (24 atoms, 4 k-points, spin-polarised): 37 to 89 s each on 4 vCPUs (Intel Xeon).", "PBEsol+U search for the lowest filling of the orbitals (24 atoms, 4 k-points, spin-polarised, light settings): 2.7 min on 4 vCPUs (Intel Xeon).", "Together these used 10 vCPU-hours."]}}